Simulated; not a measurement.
{"material": "amorphous C₆₄Si₃₆ at 2.043 g/cm³", "nominal_atomic_percent": {"C": 64.0, "Si": 36.0}, "how_its_cells_were_made": "Learned potentials (NEPs) cooled 6 melts of about 100 atoms (starting temperature 3400 to 3900 K) at 7.5 to 34 K/ps, at the stated density. Of several coolings of each, the amorphous one of lowest energy was annealed by the learned potential PET-MAD. The amorphous ones were 4 from NEP89 and 1 from the NEP fitted to PBEsol. VASP, in r²SCAN+rVV10 without spin, then relaxed each glass's atoms at 0 K. Springs hindered gas molecules from forming while it was hot. The density is an input. So fast a quench leaves far more dangling bonds than a real film has, and the composition may really crystallise or unmix.", "remarks": ["Some of these results are doubtful; see the notes after them."], "cell": "Number 3 of 4. One cell's values scatter about the glass's.", "atoms_in_the_cell": {"C": 64, "Si": 36}, "structure": {"method": "A learned potential's quench, last relaxed in r²SCAN+rVV10 by our DFT code.", "cubic_cell_side_angstrom": 11.31, "positions_angstrom": {"C": [[5.48, 5.75, 10.03], [1.96, 1.59, 2.35], [3.49, 6.21, 4.6], [4.08, 8.43, 9.67], [2.25, 9.15, 0.57], [9.65, 10.81, 7.39], [10.97, 2.28, 3.83], [7.62, 3.29, 6.49], [0.88, 6.07, 3.21], [0.89, 2.94, 4.11], [10.3, 2.83, 7.19], [8.14, 1.93, 8.91], [10.65, 7.9, 6.03], [9.51, 11.18, 1.49], [6.52, 7.42, 7.68], [10.49, 9.39, 0.14], [1.96, 2.7, 3.17], [6.48, 3.85, 6.73], [0.01, 6.47, 2.44], [3.09, 3.63, 9.3], [5.62, 11.05, 8.82], [5.21, 2.0, 0.62], [3.06, 0.19, 0.74], [0.63, 7.81, 6.21], [8.69, 3.14, 3.29], [7.38, 8.03, 10.89], [4.02, 0.04, 11.05], [7.84, 4.21, 3.27], [9.72, 2.9, 4.36], [5.87, 0.88, 9.7], [0.69, 10.97, 1.39], [5.45, 4.6, 7.15], [9.68, 1.01, 2.25], [9.48, 8.11, 8.65], [2.59, 2.44, 9.05], [6.33, 6.39, 4.77], [6.57, 10.59, 7.87], [10.95, 11.1, 7.78], [4.94, 4.88, 1.96], [2.28, 11.16, 8.81], [7.52, 1.63, 1.35], [0.76, 8.22, 9.28], [7.75, 7.09, 2.46], [6.45, 2.44, 1.18], [6.92, 8.17, 2.61], [3.97, 3.64, 2.16], [10.92, 1.32, 2.85], [7.97, 4.74, 0.44], [2.0, 10.48, 0.89], [10.78, 7.42, 9.03], [0.78, 0.77, 2.22], [10.66, 10.41, 1.07], [4.08, 2.39, 1.41], [0.99, 3.99, 5.02], [3.04, 1.4, 1.49], [8.54, 10.95, 10.15], [8.61, 5.17, 8.86], [5.05, 1.0, 10.9], [1.94, 1.29, 8.74], [8.73, 2.13, 2.13], [6.76, 2.01, 9.43], [2.89, 3.76, 3.03], [3.78, 6.95, 5.85], [6.27, 3.28, 9.57]], "Si": [[0.11, 4.59, 11.09], [4.01, 8.4, 0.29], [3.59, 8.21, 4.22], [4.96, 5.94, 3.59], [9.36, 3.27, 0.48], [2.3, 7.55, 6.79], [8.72, 3.47, 8.01], [9.51, 1.37, 10.14], [0.68, 8.39, 11.17], [2.42, 5.06, 10.42], [5.85, 7.51, 9.47], [10.73, 6.62, 0.73], [7.83, 11.17, 0.62], [2.13, 5.12, 4.11], [10.42, 5.66, 9.3], [4.88, 4.25, 8.92], [11.29, 1.56, 8.31], [8.15, 0.1, 8.36], [9.57, 6.28, 5.81], [10.62, 4.09, 5.77], [6.45, 9.06, 0.95], [7.96, 5.93, 4.02], [6.73, 4.18, 1.77], [5.5, 6.34, 6.45], [3.92, 10.37, 9.44], [7.17, 4.79, 10.08], [6.06, 8.25, 4.36], [6.89, 9.08, 6.74], [8.95, 9.1, 10.28], [9.34, 9.04, 6.95], [8.33, 6.65, 0.71], [1.0, 9.94, 8.3], [8.31, 6.73, 7.84], [4.35, 5.9, 0.32], [8.95, 2.03, 5.91], [2.49, 7.31, 9.08]]}}, "density": {"method": "It's an input.", "g_per_cm3": 2.04}, "pressure": {"method": "The static pressure at that density, in r²SCAN+rVV10 by our DFT code.", "known_error": "It was within 1.5 GPa of VASP's in 19 films. It depends on the quench, and isn't a prediction of a deposited film's stress.", "gpa": -5.6}, "thermal_conductivity": {"method": "Calculated by the harmonic theory of Allen and Feldman, in r²SCAN+rVV10 without spin, by our plane-wave PAW DFT code. That relaxed the cell's atoms again at its volume, to 0.003 eV/Å, and found its force constants by perturbation theory, at 500 eV and the k-point (¼, ¼, ¼). They were interpolated to 4×4×4 wavevectors. The long-ranged forces of the Born charges are left out in this cell, where the filled and empty levels at that k-point, which may be a defect's, lie within 0.5 eV, and the levels there are smeared by 0.05 eV. A mode's diffusivity sums its couplings to the others by the heat flux, and we gave that sum's delta function a Gaussian's standard deviation of 1.7 meV, which is four spacings of the lower half of the modes. The modes have Bose–Einstein statistics, and the structure is frozen at every temperature. Anharmonicity, the long free paths of sound waves, any electrons' heat and a film's interfaces are left out.", "known_error": "It failed its check, and can read far too low. For 17 films of silicon nitride, silicon and carbon at room temperature, it gave a median 0.7 of the measured value, and 0.4 to 1.0 for eight in ten. It told them apart no better than one constant does. Hydrogenated silicon came out at a third of the measured value, and a bulk diamond-like carbon at under a tenth. Three carbon films read 0.8 to 1.5 at room temperature, and 0.4 to 0.9 at 100 K.", "cautions": ["Some of these results are doubtful; see the notes after them."], "at_300_k_w_per_m_k": 0.848, "along_x_y_and_z_at_300_k_w_per_m_k": [1.1, 0.825, 0.618], "by_temperature_w_per_m_k": {"100 K": 0.361, "150 K": 0.553, "200 K": 0.689, "250 K": 0.782, "300 K": 0.848, "400 K": 0.93, "500 K": 0.977, "600 K": 1.01}, "notes_on_the_results": {"cautions": ["In this cell, halving or doubling the Gaussian changes the value at 100 K by 13%."]}}, "notes_on_the_results": {"remarks": ["1 of the 6 melts ended with crystallites or stacked layers, and is left out.", "At this density 1 of the 6 melts ended with a large hole, or with no network that runs through the cell in all three directions, and is left out.", "The cells that count have small voids, as 3% of their volume lies over 2.5 Å from any atom."]}, "run_times": ["r²SCAN+rVV10 relaxation, perturbation theory and Allen–Feldman sums in our DFT code (100 atoms): 586 s on 16 vCPUs (AMD EPYC)."]}